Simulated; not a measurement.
{"formula": "W9C4", "space_group": "R32", "property": "electric field gradients and quadrupole couplings", "method": {"name": "r²SCAN", "program": "dft", "known_error": "In our tests on 74 crystals, 83 quadrupole couplings of various elements lay typically 10% from the measured ones, and within 25% four times in five, though small ones can be far off."}, "notes": ["The gradients are for atoms at rest. Vzz is the tensor's principal value of largest size. A site's number counts its element's sites in the structure's order.", "Spin–orbit coupling is left out, which can move the gradients at and beside W. In our tests it moved some heavy elements' by next to nothing, and Bi's in Bi₂Se₃ by over half.", "We haven't compared a gradient at W1, W2 and W3 with measurement, so the known error doesn't cover it."], "caution": "Some of these results are doubtful; see the notes after them.", "values": {"sites": {"W1": {"Vzz_1e21_V_per_m2": -12.4, "asymmetry": 0.49}, "W2": {"Vzz_1e21_V_per_m2": -14.9, "asymmetry": 0.3}, "W3": {"Vzz_1e21_V_per_m2": -17.7, "asymmetry": 0.7}, "C1": {"Vzz_1e21_V_per_m2": 0.05, "asymmetry": 0.0, "Vzz_axis": "along c"}, "C2": {"Vzz_1e21_V_per_m2": 0.22, "asymmetry": 0.0, "Vzz_axis": "along c"}, "C3": {"Vzz_1e21_V_per_m2": -0.32, "asymmetry": 0.46, "Vzz_axis": "towards a neighbouring W"}, "C4": {"Vzz_1e21_V_per_m2": -0.13, "asymmetry": 0.75, "Vzz_axis": "at right angles to c"}}}, "structure": {"cell": {"a": 8.989, "c": 14.209}, "sites": [["W", "18f", 0.1056, 0.8926, 0.25], ["W", "18f", 0.109, 0.2211, 0.9148], ["W", "18f", 0.109, 0.8877, 0.5857], ["C", "3a", 0, 0, 0], ["C", "3b", 0, 0, 0.5], ["C", "9d", 0.3341, 0, 0], ["C", "9e", 0.6679, 0, 0.5]], "relaxed_in": "r²SCAN", "starting_structure": "a calculated one from the Alexandria database"}, "ground_state": {"method": "r²SCAN", "program": "dft", "energy_above_hull_meV_per_atom": 119, "magnetic_order": "none"}, "notes_on_the_results": {"notes": ["By Löwdin's projections, C2's p orbital along the axis of Vzz holds 1.15 electrons, and the two across it 1.16 each on average; C3's p orbital along the axis of Vzz holds 1.16 electrons, and the two across it 1.15 each on average; C4's p orbital along the axis of Vzz holds 1.16 electrons, and the two across it 1.16 each on average. These counts move charge from anions to cations, so they compare only between sites with like neighbours, and to about 0.03 electron. In our tests an imbalance of under 0.2 electron followed the gradient poorly.", "At W1, W2 and W3, a coarser mesh of k-points may change the gradient by up to a quarter, or by 0.04 × 10²¹ V/m² where it is small."]}, "run_times": {"this_property": ["r²SCAN single point with electric field gradients, 2 runs (26 atoms): 12 s (175 k-points) and 17 s (400 k-points) on 16 vCPUs (AMD EPYC).", "r²SCAN single point (26 atoms, 7×7×7 k-mesh): 43 s on 16 vCPUs (AMD EPYC).", "Together these used 19 vCPU-minutes."]}}